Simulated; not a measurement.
{"material": "Fd-3m LaRu₂(111) on Pmmn Cu₃Ge(100)", "family": "joints between two conductors", "design": {"substrate": "Cu3Ge", "film": "LaRu2", "fit": 1}, "method": "One abrupt interface between two stoichiometric slabs in vacuum, at 0 K, with the film strained to the substrate. Each crystal was relaxed beforehand in r²SCAN+rVV10 in VASP. The learned potential PET-MAD ranked its faces and endings, and with D3 chose the arrangement, and but for a ferromagnet set the film's thinning and inner displacements and each slab's far face, which DFT holds as they are. r²SCAN+rVV10 in our DFT code (PAW, 480 eV, dipole correction) relaxed up to 6 Å on each side of the interface, and the same atoms of each slab alone, for up to three pairs of endings. The values are those of the pair with the highest work of separation less what its two cuts cost in the potential.", "check_against_measurements": {"summary": "The works were compared with published values for 30 pairs. The 6 pairs of solid elements, whose values rest on estimated surface energies, were 0.27 J/m² off (root mean square), but the 24 of a metal on a carbide, nitride or boride, mostly measured as liquid drops and then raised by 28% (the median by which the solid metals' calculated surface energies exceed their liquids' measured surface tensions), were 1.3 J/m² too high on average, and their differences hardly beat predicting none (1.15 against 1.26 J/m²). The work functions of 41 faces, nearly all of elements, were 0.31 eV off, and 0.11 eV too low on average. Works between other compounds, and the distance, are unchecked. About a fifth of the library was added after this comparison: most of its magnets, ordered alloys and semimetals, every crystal of over 24 atoms, and those with Pr, Nd or a noble gas.", "properties": {"work of separation": {"bar": "missed, with an error in a change of 1.18 J/m², against a bar of 0.45 and 1.44 for predicting no change", "least_change_taken_as_resolved": "1.45 J/m²"}, "contact potential": {"bar": "missed, with an error in a change of 0.41 eV, against a bar of 0.30 and 0.82 for predicting no change", "least_change_taken_as_resolved": "0.45 eV"}}}, "known_limit": "Where a line on other endings gives only their values, their warnings weren't printed. Such an ending may have a field, charge in its bands, next to no gap or rearranged atoms, as about half of those in a test of junctions did.", "warnings": ["Nothing tests whether the two crystals would react, or whether this interface could be grown. Other faces, endings or oxygen contents can give very different values."], "substrate": {"formula": "Cu3Ge", "space_group": "Pmmn", "lattice_lengths_A": [4.158, 5.218, 4.519], "face": "(100)", "cells_in_the_ending": 1, "outer_planes_before_relaxing": "Cu₃Ge, Cu₃Ge at 2.1 Å", "bare_work_function_eV": 4.92}, "film": {"formula": "LaRu2", "space_group": "Fd-3m", "lattice_lengths_A": [7.657, 7.657, 7.657], "face": "(111)", "cells_in_the_ending": 1, "outer_planes_before_relaxing": "Ru, La at 0.6 Å, Ru₃ at 2.2 Å", "bare_work_function_eV": 2.79}, "fit": "2 cells of LaRu₂(111) on 2 of Cu₃Ge(100), with [10-1] along [010], in 47.2 Å² and 84 atoms; the film is strained by −3.6% and −3.6% in the plane and +6.2% along its normal", "values": {"work_of_separation_J_per_m2": 2.49, "shortest_distance_across_A": 2.54, "contact_potential_eV": -2.13}, "standard_errors": {}, "definitions": {"work_of_separation_J_per_m2": "The energy to part the interface into two relaxed slabs, with the film still strained.", "shortest_distance_across_A": "The shortest distance between an atom of the substrate and one of the film.", "contact_potential_eV": "The film's work function less the substrate's, on the bare faces that join."}, "search": ["the learned potential PET-MAD, with D3's dispersion, relaxed 32 placings of 2 pairs of endings, and has a work of separation of 2.77 J/m² for this one", "Cu₃Ge ends, before relaxing and in one cell of its face, in Cu₃Ge, Cu₃Ge at 2.1 Å", "LaRu₂ ends, before relaxing and in one cell of its face, in Ru, La at 0.6 Å, Ru₃ at 2.2 Å"], "other_endings": ["in the same DFT with LaRu₂ ending in La, Ru₃ at 1.7 Å, which ranks 1.11 J/m² behind: contact potential −2.89 eV and work of separation 1.39 J/m²"], "bonding": "shortest distance across 2.54 Å (Ru–Ge, the film's atom first); contacts within 1.17 times their covalent radii and 0.7 Å of both atoms' shortest: Ru–Ge 4.2 per nm² at 2.54 Å, Ru–Cu 8.5 per nm² at 2.70–2.72 Å, La–Cu 4.2 per nm² at 2.80 Å", "structure": {"cell_A": [[0.0, 5.218, 0.0], [-9.039, 0.0, 0.0], [0.0, 0.0, 40.32]], "symbols": "Cu Cu Cu Ge Cu Cu Cu Ge Cu Cu Cu Ge Cu Cu Cu Ge Cu Cu Cu Ge Cu Cu Cu Ge Cu Cu Cu Ge Cu Cu Cu Ge Cu Cu Cu Ge Cu Cu Cu Ge Cu Cu Cu Ge Cu Cu Cu Ge La Ru Ru Ru La Ru La Ru Ru Ru La Ru La Ru Ru Ru La Ru La Ru Ru Ru La Ru La Ru Ru Ru La Ru La Ru Ru Ru La Ru", "substrate_atoms": 48, "positions_from_the_learned_potential_A": [[-0.75, 0.0, 7.41], [-3.01, 3.9, 7.42], [-3.01, 1.33, 7.42], [-0.77, 2.61, 7.28], [-3.81, 2.61, 9.49], [-1.5, 3.89, 9.47], [-1.5, 1.33, 9.48], [-3.72, 0.0, 9.44], [-0.73, 0.0, 11.53], [-3.0, 3.92, 11.53], [-3.0, 1.3, 11.53], [-0.78, 2.61, 11.56], [-3.77, 2.58, 13.6], [-1.51, 3.9, 13.61], [-1.53, 1.3, 13.6], [-3.73, 5.22, 13.59], [-0.7, 0.02, 15.63], [-3.05, 3.91, 15.64], [-2.98, 1.28, 15.78], [-0.75, 2.55, 15.64], [-3.75, 2.59, 17.86], [-1.49, 3.89, 17.47], [-1.48, 1.3, 17.86], [-3.7, 0.01, 17.97], [-5.27, 0.0, 7.41], [-7.53, 3.9, 7.42], [-7.53, 1.33, 7.42], [-5.29, 2.61, 7.28], [-8.33, 2.61, 9.49], [-6.02, 3.89, 9.47], [-6.02, 1.33, 9.48], [-8.24, 0.0, 9.44], [-5.25, 0.0, 11.53], [-7.52, 3.92, 11.53], [-7.52, 1.3, 11.53], [-5.3, 2.61, 11.56], [-8.29, 2.64, 13.6], [-6.05, 3.92, 13.61], [-6.04, 1.32, 13.61], [-8.25, 0.0, 13.6], [-5.22, 5.2, 15.63], [-7.5, 3.95, 15.77], [-7.57, 1.31, 15.64], [-5.27, 2.66, 15.64], [-8.27, 2.64, 17.87], [-6.0, 3.92, 17.87], [-6.02, 1.33, 17.48], [-8.22, 5.21, 17.97], [-7.43, 3.94, 33.04], [-0.63, 0.02, 31.45], [-0.63, 2.61, 31.46], [-7.43, 1.32, 31.45], [-7.42, 3.93, 29.66], [-1.39, 3.93, 29.16], [-8.93, 1.33, 28.52], [-2.14, 2.63, 26.78], [-2.13, 0.01, 26.78], [-8.91, 3.94, 26.76], [-8.92, 1.31, 24.98], [-7.42, 3.92, 24.51], [-1.39, 3.91, 23.81], [-8.14, 2.65, 22.09], [-8.13, 5.15, 22.08], [-1.44, 1.28, 22.08], [-1.4, 3.84, 20.23], [-8.92, 1.23, 20.07], [-2.91, 1.34, 33.04], [-5.15, 2.63, 31.45], [-5.15, 0.0, 31.46], [-2.91, 3.93, 31.45], [-2.9, 1.33, 29.66], [-5.91, 1.32, 29.16], [-4.41, 3.94, 28.52], [-6.66, 0.02, 26.78], [-6.65, 2.62, 26.78], [-4.39, 1.33, 26.76], [-4.4, 3.94, 24.98], [-2.89, 1.31, 24.51], [-5.91, 1.33, 23.82], [-3.61, 0.09, 22.08], [-3.64, 2.58, 22.11], [-5.96, 3.95, 22.09], [-5.91, 1.39, 20.24], [-4.39, 3.99, 20.07]], "relaxed_positions_A": [[-0.75, 0.0, 7.41], [-3.01, 3.9, 7.42], [-3.01, 1.33, 7.42], [-0.77, 2.61, 7.28], [-3.81, 2.61, 9.49], [-1.5, 3.89, 9.47], [-1.5, 1.33, 9.48], [-3.72, 0.0, 9.44], [-0.73, 0.0, 11.53], [-3.0, 3.92, 11.53], [-3.0, 1.3, 11.53], [-0.78, 2.61, 11.56], [-3.76, 2.59, 13.63], [-1.51, 3.91, 13.63], [-1.53, 1.34, 13.62], [-3.7, 5.23, 13.61], [-0.71, 0.05, 15.64], [-3.03, 3.9, 15.69], [-2.99, 1.26, 15.83], [-0.75, 2.57, 15.71], [-3.7, 2.62, 17.94], [-1.46, 3.96, 17.53], [-1.42, 1.32, 17.92], [-3.66, 0.05, 18.09], [-5.27, 0.0, 7.41], [-7.53, 3.9, 7.42], [-7.53, 1.33, 7.42], [-5.29, 2.61, 7.28], [-8.33, 2.61, 9.49], [-6.02, 3.89, 9.47], [-6.02, 1.33, 9.48], [-8.24, 0.0, 9.44], [-5.25, 0.0, 11.53], [-7.52, 3.92, 11.53], [-7.52, 1.3, 11.53], [-5.3, 2.61, 11.56], [-8.28, 2.63, 13.63], [-6.05, 3.89, 13.62], [-6.03, 1.31, 13.63], [-8.22, -0.01, 13.61], [-5.23, 5.18, 15.64], [-7.51, 3.97, 15.83], [-7.55, 1.32, 15.69], [-5.27, 2.65, 15.71], [-8.22, 2.61, 17.94], [-5.94, 3.9, 17.92], [-5.98, 1.26, 17.53], [-8.18, 5.17, 18.09], [-7.4, 3.94, 33.19], [-0.6, 0.01, 31.6], [-0.6, 2.6, 31.6], [-7.4, 1.31, 31.6], [-7.39, 3.93, 29.81], [-1.36, 3.92, 29.31], [-8.9, 1.32, 28.66], [-2.12, 2.62, 26.93], [-2.1, 0.0, 26.93], [-8.88, 3.93, 26.91], [-8.93, 1.3, 25.12], [-7.45, 3.93, 24.61], [-1.41, 3.89, 23.9], [-8.16, 2.66, 22.17], [-8.11, 5.09, 22.16], [-1.41, 1.24, 22.14], [-1.43, 3.82, 20.33], [-8.92, 1.23, 20.16], [-2.88, 1.33, 33.19], [-5.12, 2.62, 31.6], [-5.12, -0.01, 31.6], [-2.88, 3.92, 31.6], [-2.87, 1.32, 29.81], [-5.88, 1.31, 29.31], [-4.38, 3.93, 28.66], [-6.64, 0.01, 26.93], [-6.62, 2.61, 26.93], [-4.36, 1.32, 26.91], [-4.41, 3.94, 25.13], [-2.93, 1.29, 24.61], [-5.93, 1.34, 23.9], [-3.59, 0.14, 22.16], [-3.64, 2.57, 22.17], [-5.93, 3.99, 22.14], [-5.95, 1.41, 20.32], [-4.4, 4.0, 20.15]], "largest_force_eV_per_A": 0.074}, "run_times": ["structure search with the learned potential PET-MAD and D3 (84 atoms): 144 s on 16 vCPUs (AMD EPYC).", "r²SCAN+rVV10 relaxation of a slab in our DFT code, 4 runs (36 to 84 atoms): 57 to 1,171 s each on 16 vCPUs (AMD EPYC, Intel Xeon).", "r²SCAN+rVV10 single point of a slab in our DFT code, 3 runs (48 to 84 atoms): 47 to 191 s each on 16 vCPUs (AMD EPYC, Intel Xeon).", "r²SCAN+rVV10 relaxation of a slab in our DFT code (36 atoms): 344 s on 16 vCPUs (AMD EPYC).", "r²SCAN+rVV10 single point of a slab in our DFT code, 2 runs (36 atoms): 101 to 379 s each on 16 vCPUs (AMD EPYC, Intel Xeon).", "r²SCAN+rVV10 relaxation of a slab in our DFT code (36 atoms): 370 s on 16 vCPUs (Intel Xeon)."]}